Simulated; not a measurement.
{"series": "Responses to fields and strains: Hf0.5Zr0.5O2 with 2 X on cation sites, in a cell of 32 formula units, as a (111) film at -3% strain", "what_changes": "the element X", "about": "These values are gathered from the members' own records, and the series may have further members that aren't given here. A pair of members is compared in the methods that have both. The methods disagree on it if two put it in opposite orders, each by more than any stated margin, and it's otherwise too close to tell if one is within that margin. Signs are counted likewise. A percentage is null where the mean size is within the margin. Agreement between methods doesn't show that they're right.", "quantities": [{"quantity": "the polar phase's static permittivity normal to the film", "methods_and_checks": ["DFT, for one domain at 0 K, from structures that the learned potential PET-MAD proposed. Each functional has its own relaxations. Against measurements, the static permittivity of stress-free cells in r²SCAN+rVV10 had errors of −31 to +145% (8 values) in HfO2 and its alloys and −11 to +27% (6 values) in ZrO2 and its alloys."], "members": [{"member": "Si", "note": "No value in r²SCAN+rVV10. It relaxed to a structure nearer to the tetragonal phase."}, {"member": "Ge", "note": "No value in r²SCAN+rVV10. It relaxed to a structure nearer to the tetragonal phase."}, {"member": "Ce", "r²SCAN+rVV10": 25.0, "r²SCAN": 26.0, "PBEsol": 26.6, "LDA": 24.9}, {"member": "Ti", "r²SCAN+rVV10": 25.2, "r²SCAN": 26.1, "PBEsol": 26.6, "LDA": 24.8}], "agreement": {"margin": 0.2, "all methods": {"on_each_member's_sign": {"agree": 2, "disagree": 0}, "on_each_pair's_order": {"agree": 0, "disagree": 0, "too_close_to_tell": 1}}, "r²SCAN against r²SCAN+rVV10": {"on_each_member's_sign": {"agree": 2, "disagree": 0}, "on_each_pair's_order": {"agree": 0, "disagree": 0, "too_close_to_tell": 1}, "mean_difference": 0.95, "mean_absolute_difference_as_percent_of_the_mean_size": 3.8, "mean_absolute_difference_in_changes_between_members_as_percent_of_their_mean_size": null}, "PBEsol against r²SCAN+rVV10": {"on_each_member's_sign": {"agree": 2, "disagree": 0}, "on_each_pair's_order": {"agree": 0, "disagree": 0, "too_close_to_tell": 1}, "mean_difference": 1.5, "mean_absolute_difference_as_percent_of_the_mean_size": 6.0, "mean_absolute_difference_in_changes_between_members_as_percent_of_their_mean_size": null}, "LDA against r²SCAN+rVV10": {"on_each_member's_sign": {"agree": 2, "disagree": 0}, "on_each_pair's_order": {"agree": 0, "disagree": 0, "too_close_to_tell": 1}, "mean_difference": -0.25, "mean_absolute_difference_as_percent_of_the_mean_size": 1.0, "mean_absolute_difference_in_changes_between_members_as_percent_of_their_mean_size": null}}}, {"quantity": "the polar phase's e33, in C/m²", "methods_and_checks": ["DFT, for one domain at 0 K, from structures that the learned potential PET-MAD proposed. Each functional has its own relaxations. Signs are for an axis along the polarisation, as counted from the fluorite structure. This quantity wasn't checked against measurements in HfO2 or ZrO2."], "members": [{"member": "Si", "note": "No value in r²SCAN+rVV10. It relaxed to a structure nearer to the tetragonal phase."}, {"member": "Ge", "note": "No value in r²SCAN+rVV10. It relaxed to a structure nearer to the tetragonal phase."}, {"member": "Ce", "r²SCAN+rVV10": -2.42, "r²SCAN": -2.12, "PBEsol": -2.31, "LDA": -2.69}, {"member": "Ti", "r²SCAN+rVV10": -2.36, "r²SCAN": -2.09, "PBEsol": -2.23, "LDA": -2.56}], "agreement": {"margin": 0.015, "all methods": {"on_each_member's_sign": {"agree": 2, "disagree": 0}, "on_each_pair's_order": {"agree": 1, "disagree": 0}}, "r²SCAN against r²SCAN+rVV10": {"on_each_member's_sign": {"agree": 2, "disagree": 0}, "on_each_pair's_order": {"agree": 1, "disagree": 0}, "mean_difference": 0.285, "mean_absolute_difference_as_percent_of_the_mean_size": 11.9, "mean_absolute_difference_in_changes_between_members_as_percent_of_their_mean_size": 50.0}, "PBEsol against r²SCAN+rVV10": {"on_each_member's_sign": {"agree": 2, "disagree": 0}, "on_each_pair's_order": {"agree": 1, "disagree": 0}, "mean_difference": 0.12, "mean_absolute_difference_as_percent_of_the_mean_size": 5.0, "mean_absolute_difference_in_changes_between_members_as_percent_of_their_mean_size": 33.3}, "LDA against r²SCAN+rVV10": {"on_each_member's_sign": {"agree": 2, "disagree": 0}, "on_each_pair's_order": {"agree": 1, "disagree": 0}, "mean_difference": -0.235, "mean_absolute_difference_as_percent_of_the_mean_size": 9.8, "mean_absolute_difference_in_changes_between_members_as_percent_of_their_mean_size": 116.7}}}, {"quantity": "the polar phase's d33 with its plane clamped, in pm/V", "methods_and_checks": ["DFT, for one domain at 0 K, from structures that the learned potential PET-MAD proposed. Each functional has its own relaxations. Signs are for an axis along the polarisation, as counted from the fluorite structure. This quantity wasn't checked against measurements in HfO2 or ZrO2."], "members": [{"member": "Si", "note": "No value in r²SCAN+rVV10. It relaxed to a structure nearer to the tetragonal phase."}, {"member": "Ge", "note": "No value in r²SCAN+rVV10. It relaxed to a structure nearer to the tetragonal phase."}, {"member": "Ce", "r²SCAN+rVV10": -5.02, "r²SCAN": -5.72, "PBEsol": -5.14, "LDA": -4.53}, {"member": "Ti", "r²SCAN+rVV10": -3.45, "r²SCAN": -3.9, "PBEsol": -3.36, "LDA": -2.98}], "agreement": {"margin": 0.05, "all methods": {"on_each_member's_sign": {"agree": 2, "disagree": 0}, "on_each_pair's_order": {"agree": 1, "disagree": 0}}, "r²SCAN against r²SCAN+rVV10": {"on_each_member's_sign": {"agree": 2, "disagree": 0}, "on_each_pair's_order": {"agree": 1, "disagree": 0}, "mean_difference": -0.575, "mean_absolute_difference_as_percent_of_the_mean_size": 13.6, "mean_absolute_difference_in_changes_between_members_as_percent_of_their_mean_size": 15.9}, "PBEsol against r²SCAN+rVV10": {"on_each_member's_sign": {"agree": 2, "disagree": 0}, "on_each_pair's_order": {"agree": 1, "disagree": 0}, "mean_difference": -0.015, "mean_absolute_difference_as_percent_of_the_mean_size": 2.5, "mean_absolute_difference_in_changes_between_members_as_percent_of_their_mean_size": 13.4}, "LDA against r²SCAN+rVV10": {"on_each_member's_sign": {"agree": 2, "disagree": 0}, "on_each_pair's_order": {"agree": 1, "disagree": 0}, "mean_difference": 0.48, "mean_absolute_difference_as_percent_of_the_mean_size": 11.3, "mean_absolute_difference_in_changes_between_members_as_percent_of_their_mean_size": 1.3}}}, {"quantity": "the tetragonal phase's static permittivity normal to the film, with its fourfold axis at about 55° to the film's normal", "methods_and_checks": ["DFT, for one domain at 0 K, from structures that the learned potential PET-MAD proposed. Each functional has its own relaxations. Against measurements, the static permittivity of stress-free cells in r²SCAN+rVV10 had errors of −31 to +145% (8 values) in HfO2 and its alloys and −11 to +27% (6 values) in ZrO2 and its alloys."], "members": [{"member": "Si", "note": "In every method the tetragonal cell has distorted with the cell's own period, and only 17 to 33% of the Hf and Zr that could have eight bonds keep them. That can halve its permittivity.", "r²SCAN+rVV10": 21.4, "r²SCAN": 20.8, "PBEsol": 21.9, "LDA": 23.3}, {"member": "Ge", "note": "In every method the tetragonal cell has distorted with the cell's own period, and only 23 to 77% of the Hf and Zr that could have eight bonds keep them. That can halve its permittivity.", "r²SCAN+rVV10": 28.7, "r²SCAN": 24.9, "PBEsol": 33.0, "LDA": 37.3}, {"member": "Ti", "note": "In every method the tetragonal cell has distorted with the cell's own period, and only 7 to 10% of the Hf and Zr that could have eight bonds keep them. That can halve its permittivity. The tetragonal phase's ions don't respond linearly to fields of ±1 MV/cm in r²SCAN+rVV10, so its linear values may hold only for much smaller ones.", "r²SCAN+rVV10": 26.7, "r²SCAN": 30.2, "PBEsol": 23.8, "LDA": 21.5}], "agreement": {"margin": 0.2, "all methods": {"on_each_member's_sign": {"agree": 3, "disagree": 0}, "on_each_pair's_order": {"agree": 1, "disagree": 2}}, "r²SCAN against r²SCAN+rVV10": {"on_each_member's_sign": {"agree": 3, "disagree": 0}, "on_each_pair's_order": {"agree": 2, "disagree": 1}, "mean_difference": -0.3, "mean_absolute_difference_as_percent_of_the_mean_size": 10.3, "mean_absolute_difference_in_changes_between_members_as_percent_of_their_mean_size": 100.0}, "PBEsol against r²SCAN+rVV10": {"on_each_member's_sign": {"agree": 3, "disagree": 0}, "on_each_pair's_order": {"agree": 3, "disagree": 0}, "mean_difference": 0.633, "mean_absolute_difference_as_percent_of_the_mean_size": 10.0, "mean_absolute_difference_in_changes_between_members_as_percent_of_their_mean_size": 98.6}, "LDA against r²SCAN+rVV10": {"on_each_member's_sign": {"agree": 3, "disagree": 0}, "on_each_pair's_order": {"agree": 2, "disagree": 1}, "mean_difference": 1.77, "mean_absolute_difference_as_percent_of_the_mean_size": 20.4, "mean_absolute_difference_in_changes_between_members_as_percent_of_their_mean_size": 189.0}}}]}